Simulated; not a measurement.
{"material": "amorphous Si₆₄N₃₆ at 2.362 g/cm³", "nominal_atomic_percent": {"N": 36.0, "Si": 64.0}, "how_its_cells_were_made": "Learned potentials (NEPs) cooled 6 melts of about 100 atoms (starting temperature 3100 to 3500 K) at 5.8 to 23 K/ps, at the stated density. Of several coolings of each, the amorphous one of lowest energy was annealed by the learned potential PET-MAD. The amorphous ones were 6 from NEP89. VASP, in r²SCAN+rVV10 without spin, then relaxed each glass's atoms at 0 K. Springs hindered gas molecules from forming while it was hot. The density is an input. So fast a quench leaves far more dangling bonds than a real film has, and the composition may really crystallise or unmix.", "cells": 6, "density": {"method": "It's an input.", "g_per_cm3": 2.36}, "pressure": {"method": "The static pressure at that density, in r²SCAN+rVV10 by our DFT code.", "known_error": "It was within 1.5 GPa of VASP's in 19 films. It depends on the quench, and isn't a prediction of a deposited film's stress.", "gpa": -5.7}, "thermal_conductivity": {"method": "Calculated by the harmonic theory of Allen and Feldman, in r²SCAN+rVV10 without spin, by our plane-wave PAW DFT code. That relaxed each cell's atoms again at its volume, to 0.003 eV/Å, and found its force constants by perturbation theory, at 500 eV and the k-point (¼, ¼, ¼). They were interpolated to 4×4×4 wavevectors, with the long-ranged forces of the Born charges. Those forces are left out in cells 1, 3, 4, 5 and 6, where the filled and empty levels at that k-point, which may be a defect's, lie within 0.5 eV, and the levels there are smeared by 0.05 eV. A mode's diffusivity sums its couplings to the others by the heat flux, and we gave that sum's delta function a Gaussian's standard deviation of 1.3 to 1.4 meV, which is four spacings of the lower half of the modes. The modes have Bose–Einstein statistics, and the structure is frozen at every temperature. Anharmonicity, the long free paths of sound waves, any electrons' heat and a film's interfaces are left out.", "known_error": "It failed its check, and can read far too low. For 17 films of silicon nitride, silicon and carbon at room temperature, it gave a median 0.7 of the measured value, and 0.4 to 1.0 for eight in ten. It told them apart no better than one constant does. Hydrogenated silicon came out at a third of the measured value, and a bulk diamond-like carbon at under a tenth. Three carbon films read 0.8 to 1.5 at room temperature, and 0.4 to 0.9 at 100 K.", "numerical_tests": "In tests on ten networks' cells, more k-points moved the value at 300 K by 1% or less, and the Born charges' forces by up to 3%. Twice the atoms raised silicon's by 11%. VASP's force constants, with our own sum, agreed within about 1% in one cell.", "cautions": ["Some of these results are doubtful; see the notes after them."], "at_300_k_w_per_m_k": 0.834, "its_standard_error_over_the_cells": 0.02, "by_cell_at_300_k_w_per_m_k": {"1": 0.791, "2": 0.814, "3": 0.848, "4": 0.839, "5": 0.902, "6": 0.812}, "thermal_diffusivity_at_300_k_mm2_per_s": 0.487, "by_temperature_w_per_m_k": {"100 K": 0.407, "150 K": 0.588, "200 K": 0.705, "250 K": 0.782, "300 K": 0.834, "400 K": 0.898, "500 K": 0.932, "600 K": 0.953}, "notes_on_the_results": {"cautions": ["In every cell, halving or doubling the Gaussian changes the value at 100 K by 12 to 18%."]}}, "minimum_thermal_conductivity": {"method": "Cahill and Pohl's formula, for comparison, with the speeds of sound from Voigt's averages of VASP's r²SCAN+rVV10 elastic constants. For those a learned potential proposed how the ions follow a strain.", "known_error": "For 17 films, the value at 300 K was a median 0.75 of the measured one, and 0.55 to 1.5 for eight in ten. It told them apart no better than one constant does.", "longitudinal_and_transverse_speeds_km_per_s": [8.34, 5.08], "at_300_k_w_per_m_k": 1.2, "at_high_temperature_w_per_m_k": 1.6}, "thermodynamics": {"method": "Our harmonic sums over the same r²SCAN+rVV10 modes of our DFT code, at constant volume.", "known_error": "They weren't checked against measurements. They leave out anharmonicity, expansion, the glass transition and the configurational entropy.", "heat_capacity_j_per_g_k": {"100 K": 0.226, "150 K": 0.393, "200 K": 0.531, "250 K": 0.64, "300 K": 0.725, "400 K": 0.842, "500 K": 0.913, "600 K": 0.958}, "vibrational_entropy_at_300_k_j_per_k_and_mole_of_atoms": 14.4, "zero_point_energy_mev_per_atom": 86.4}, "vibrations": {"method": "Our sums over the same harmonic r²SCAN+rVV10 modes and Allen–Feldman diffusivities of our DFT code, with the cells pooled. A participation ratio is 1 where all atoms share a mode's energy equally.", "known_error": "They weren't checked against measurements. In four cells of various glasses, VASP's wavenumbers agreed within about 5 cm⁻¹ (root mean square). So small a cell describes the lowest band poorly, and overstates a localised mode's participation ratio.", "columns": ["per cent of the modes", "their mean diffusivity in mm²/s", "per cent of the conductivity at 300 K", "their mean participation ratio at Γ", "per cent of the infrared intensity at Γ, by the Born charges of cell 2"], "by_wavenumber_per_cm": {"0 to 100": [2.2, 2.008, 13.7, 0.15, 0.1], "100 to 200": [13.2, 0.734, 28.4, 0.38, 0.5], "200 to 300": [15.3, 0.601, 25.1, 0.49, 1.3], "300 to 400": [17.1, 0.445, 18.6, 0.46, 2.7], "400 to 500": [15.1, 0.262, 8.5, 0.38, 5.2], "500 to 600": [8.9, 0.184, 2.9, 0.27, 3.8], "600 to 700": [5.6, 0.116, 1.0, 0.19, 5.2], "700 to 800": [7.5, 0.07, 0.6, 0.12, 22.2], "800 to 900": [8.5, 0.107, 0.8, 0.16, 34.7], "900 to 1000": [5.6, 0.109, 0.4, 0.13, 21.2], "1000 to 1100": [0.8, 0.031, 0.0, 0.06, 1.3], "1100 to 1200": [0.1, 0.0, 0.0, 0.02, 0.3], "1200 to 1300": [0.1, 0.005, 0.0, 0.01, 1.6]}}, "notes_on_the_results": {"remarks": ["The cells that count have small voids, as 2% of their volume lies over 2.5 Å from any atom."]}, "run_times": ["r²SCAN+rVV10 relaxation, perturbation theory and Allen–Feldman sums in our DFT code, 5 runs (100 atoms): 559 to 723 s each on 16 vCPUs (AMD EPYC, Intel Xeon).", "r²SCAN+rVV10 relaxation, perturbation theory with a field and Allen–Feldman sums in our DFT code (100 atoms): 800 s on 16 vCPUs (AMD EPYC)."]}